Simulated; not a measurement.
{"formula": "Y2MnPt3Si4", "space_group": "P-4m2", "property": "electric field gradients and quadrupole couplings", "method": {"name": "r²SCAN", "program": "dft", "known_error": "These runs use the DFT code's usual PAW data, as the ground state did."}, "notes": ["The gradients are for atoms at rest. Vzz is the tensor's principal value of largest size. A coupling is the size of eQVzz/h, for the isotope's tabulated quadrupole moment Q (Stone, IAEA, INDC(NDS)-0833, 2021). A site's number counts its element's sites in the structure's order.", "Spin–orbit coupling is left out, which can move the gradients at and beside Pt. In our tests it moved some heavy elements' by next to nothing, and Bi's in Bi₂Se₃ by over half.", "The remaining notes are on the crystal's structure and ground state.", "r²SCAN can give a metal moments that are too large, or that the real one lacks, and can choose the wrong order."], "caution": "Some of these results are doubtful; see the notes after them.", "values": {"sites": {"Y": {"Vzz_1e21_V_per_m2": 3.6, "asymmetry": 0.2}, "Mn": {"Vzz_1e21_V_per_m2": -2.94, "asymmetry": 0.68, "isotope": "55Mn", "quadrupole_coupling_size_MHz": 23.5, "highest_NQR_line_MHz": 6.55}, "Pt1": {"Vzz_1e21_V_per_m2": -4.46, "asymmetry": 0.12, "Vzz_axis": "along c"}, "Pt2": {"Vzz_1e21_V_per_m2": -4.68, "asymmetry": 0.95}, "Si1": {"Vzz_1e21_V_per_m2": -2.19, "asymmetry": 0.01}, "Si2": {"Vzz_1e21_V_per_m2": -2.43, "asymmetry": 0.02}, "Si3": {"Vzz_1e21_V_per_m2": 1.65, "asymmetry": 0.65}}}, "structure": {"cell": {"a": 4.068, "c": 10.315}, "sites": [["Y", "2g", 0, 0.5, 0.2502], ["Mn", "1a", 0, 0, 0], ["Pt", "1b", 0.5, 0.5, 0], ["Pt", "2g", 0, 0.5, 0.6261], ["Si", "1c", 0.5, 0.5, 0.5], ["Si", "1d", 0, 0, 0.5], ["Si", "2g", 0, 0.5, 0.8591]], "relaxed_in": "r²SCAN", "starting_structure": "a calculated one from the Alexandria database"}, "ground_state": {"method": "r²SCAN", "program": "dft", "energy_above_hull_meV_per_atom": 0, "magnetic_order": "antiferromagnetic"}, "notes_on_the_results": {"notes": ["At Pt2, a coarser mesh of k-points changes the gradient by 5%.", "By Löwdin's projections in the DFT code, Pt1's d orbitals hold 8.97 electrons, and dxy + dx²−y² − (dxz + dyz)/2 − dz² is 0.00, with z along the axis of Vzz; Pt2's d orbitals hold 8.94 electrons, and dxy + dx²−y² − (dxz + dyz)/2 − dz² is −0.02, with z along the axis of Vzz. These counts move charge from anions to cations, so they compare only between sites with like neighbours, and to about 0.03 electron. A positive imbalance makes Vzz more positive, but uneven p orbitals, which aren't counted, often outweigh it.", "The gradient at Pt1 and Pt2 is what is left of large parts that cancel.", "At Y, Mn, Si1, Si2 and Si3, a coarser mesh of k-points may change the gradient by up to a quarter, or by 0.04 × 10²¹ V/m² where it is small.", "We haven't compared a gradient at Pt1 and Pt2 with measurement, so the known error doesn't cover it.", "The gradients are those of the magnetic state, whose order, uneven filling of the orbitals or slight distortion can give a site a gradient or an asymmetry that the structure's symmetry forbids. Where it makes a site's atoms differ, the largest is given. Vzz runs from −4.68 to +4.41 at Pt2. An NQR line leaves out the hyperfine field of that order, which would split it.", "Where the asymmetry is near 1, Vzz's sign and axis say little.", "The remaining notes are on the crystal's structure and ground state.", "In its magnetic order, a distortion shifts atoms by up to 0.01 Å, which is averaged out in the structure that is given."]}, "run_times": {"this_property": ["r²SCAN single point with electric field gradients (20 atoms, 576 k-points, spin-polarised): 2.4 min on 16 vCPUs (Intel Xeon).", "r²SCAN single point with electric field gradients on a coarser k-mesh as a check (20 atoms, 280 k-points, spin-polarised): 94 s on 16 vCPUs (Intel Xeon).", "r²SCAN single point (20 atoms, 280 k-points, spin-polarised): 61 s on 16 vCPUs (AMD EPYC).", "Together these used 79 vCPU-minutes."]}}